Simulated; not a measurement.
{"formula": "ZnTe", "space_group": "F-43m", "property": "a dopant's or impurity's charge states, levels and formation energy", "of": {"defect": "Bi on Zn's site"}, "series": ["Guests on Zn's site in ZnTe (F-43m)", "Bi on Zn's site in different crystals"], "results": {"r²SCAN+rVV10": {"method": {"name": "r²SCAN+rVV10 supercell at one k-point, searched from several starting structures in PBEsol, corrected for its size, and set against HSE06's band edges, with the energies of the states that are stable or nearly so from a larger supercell of 128 atoms", "program": "VASP 6.6.1 for the supercells and the alignment of the band edges, and our DFT code for the host's permittivities, gap in HSE06 and competing phases, with our own scripts for the search, the relaxations and the size correction", "known_error": "As it's run here, against 16 measured levels of s and p elements on a site (12 in Si or Ge), this method was 0.09 eV off on average, or 7% of the gap (34% at worst), where guessing mid-gap is 31% off. That passed our mark. It gave no value for 2 more. The tests of the method as it's run here weren't blind: the calculation, and our rules for which values count, were refined after results on those cases had been seen, though nothing was fitted to them. Formation energies were checked only for 8 interstitial 3d metals in Si, and were 0.43 eV (16%) from measured ones on average, and mostly too low.", "formation_energies": "They are VASP's, all lowered by 0.02 eV, which is our DFT code's difference from it on single points at a charge of +1, each with its own elements. That is because VASP's PAW files here are lighter."}, "values": {"host_band_gap_in_HSE06_eV": 2.32, "stable_charges": [1, 0, -1], "transition_levels": [{"charges": "+1/0", "above_valence_band_eV": 1.5, "below_conduction_band_eV": 0.82}, {"charges": "0/-1", "above_valence_band_eV": 1.84, "below_conduction_band_eV": 0.48}], "formation_energy_with_fermi_level_at_valence_band_top_eV": {"+1": 0.52, "0": 2.02, "-1": 3.87, "-2": 6.27, "-3": 8.62}, "formation_energy_with_fermi_level_in_mid_gap_eV": 1.68, "growth_for_these_energies": {"favours_the_defect": "most", "chemical_potentials_from_elements_at_0_K_eV": {"Bi": 0.0, "Zn": -0.62}, "in_equilibrium_with": ["solid Bi₈Te₇ from the Materials Project", "solid Bi₂Te₃ from the Materials Project"]}, "unpaired_electrons": {"+1": 0, "0": 1, "-1": 0}, "capture_of_a_carrier": {"charge_before": 0, "captures": "hole", "zero_phonon_line_eV": 1.5, "relaxation_energy_eV": 0.47, "mean_phonon_energy_meV": 9, "huang_rhys_factor": 52.2, "classical_barrier_to_nonradiative_capture_eV": 0.58, "emission_peak_if_radiative_eV": 1.04, "emission_width_at_300_K_eV": 0.37}}, "bader_charges": {"method": "Bader's partition of r²SCAN+rVV10's density in our DFT code, on VASP's structures and spins, in units of e. They are usually much smaller than formal charges.", "by_the_cell's_charge": {"+1": {"guest": 0.75, "atom_that_it_replaces": 0.6, "nearest_neighbours": [{"element": "Te", "count": 4, "mean_charge": -0.55, "in_the_perfect_crystal": -0.6}]}, "0": {"guest": 0.51, "atom_that_it_replaces": 0.6, "nearest_neighbours": [{"element": "Zn", "count": 2, "mean_charge": 0.6, "in_the_perfect_crystal": 0.6}, {"element": "Te", "count": 4, "mean_charge": -0.58, "in_the_perfect_crystal": -0.6}]}, "−1": {"guest": 0.34, "atom_that_it_replaces": 0.6, "nearest_neighbours": [{"element": "Zn", "count": 1, "mean_charge": 0.47, "in_the_perfect_crystal": 0.6}, {"element": "Te", "count": 3, "mean_charge": -0.59, "in_the_perfect_crystal": -0.6}]}}}, "second_code": {"method": "Our DFT code repeated the stable states in r²SCAN+rVV10 as single points on VASP's structures and spins, with its own PAW files and its own energies of the elements. It then searched each for a lower electronic state, with the spin free and the atoms held. The structures, the band edges, any change in a larger supercell and any hydrogen-like estimate are taken from the first calculation, so those aren't checked.", "levels_above_valence_band": {"(+1/0)": {"VASP_eV": 1.5, "dft_eV": 1.5, "difference_as_percent_of_the_gap": 0.0}, "(0/−1)": {"VASP_eV": 1.84, "dft_eV": 1.84, "difference_as_percent_of_the_gap": 0.0}}, "formation_energy_from_the_elements_in_mid_gap": {"VASP_eV": 2.33, "dft_eV": 2.3, "difference_as_percent": -1.0}, "search_by_charge": {"+1": "It found no state more than 0.05 eV lower.", "0": "It found no state more than 0.05 eV lower.", "−1": "It found no state more than 0.05 eV lower."}}, "g0w0": {"method": "Our DFT code ran G₀W₀ from r²SCAN, without spin–orbit coupling, on the host's own cell, with a k-mesh of 4×4×4, and on the defect's closed shells, with the supercell's 54 sites and one k-point. A closed shell's quasiparticle gives the level with the atoms held, and our own code corrects that for the cell's size, taking its charge as a point. VASP's energy of the relaxation that follows is added where an electron leaves, and subtracted where one arrives. A level that takes several electrons at once is the mean of its steps. These levels weren't converged in the cell's size or checked against measurements, and a d or f level can depend strongly on the functional from which G₀W₀ starts.", "host's_gap_eV": 2.53, "levels": {"(+1/0)": {"r²SCAN+rVV10's_level_as_percent_of_HSE06's_gap": 65, "G₀W₀'s_level_above_its_valence_band_eV": 1.69, "as_percent_of_its_gap": 67, "steps": [{"from_charge": 1, "to_charge": 0, "G₀W₀'s_level_with_the_atoms_held_eV": 2.37, "r²SCAN+rVV10's_relaxation_energy_eV": 0.72, "change_in_a_larger_supercell_eV": 0.04}]}, "(0/−1)": {"r²SCAN+rVV10's_level_as_percent_of_HSE06's_gap": 79, "G₀W₀'s_level_above_its_valence_band_eV": 1.98, "as_percent_of_its_gap": 78, "steps": [{"from_charge": -1, "to_charge": 0, "G₀W₀'s_level_with_the_atoms_held_eV": 1.33, "r²SCAN+rVV10's_relaxation_energy_eV": 0.68, "change_in_a_larger_supercell_eV": -0.04}]}}}}, "HSE06": {"method": {"name": "HSE06 supercell at one k-point, with the atoms relaxed from where r²SCAN+rVV10 left them after a search in PBEsol, and corrected for its size, with r²SCAN+rVV10's changes of energy in a larger supercell of 128 atoms", "program": "Our DFT code, after the semilocal runs in VASP 6.6.1, with our own scripts for the search, the relaxations and the size correction", "known_error": "As it's run here, against 18 measured levels of s and p elements on a site (13 in Si or Ge), this method was 0.08 eV off on average, or 9% of the gap (36% at worst), and mostly too high, where guessing mid-gap is 32% off. That passed our mark. The tests of the method as it's run here weren't blind: the calculation, and our rules for which values count, were refined after results on those cases had been seen, though nothing was fitted to them."}, "values": {"host_band_gap_eV": 2.32, "stable_charges": [1, 0, -1], "transition_levels": [{"charges": "+1/0", "above_valence_band_eV": 1.51, "below_conduction_band_eV": 0.81}, {"charges": "0/-1", "above_valence_band_eV": 1.85, "below_conduction_band_eV": 0.47}], "capture_of_a_carrier": {"charge_before": 0, "captures": "hole", "zero_phonon_line_eV": 1.51, "relaxation_energy_eV": 0.49, "mean_phonon_energy_meV": 10, "huang_rhys_factor": 50.0, "classical_barrier_to_nonradiative_capture_eV": 0.54, "emission_peak_if_radiative_eV": 1.03, "emission_width_at_300_K_eV": 0.38}}}, "DD-RSH-CAM": {"method": {"name": "DD-RSH-CAM supercell at one k-point, with the atoms relaxed from where r²SCAN+rVV10 left them after a search in PBEsol, and corrected for its size, with r²SCAN+rVV10's changes of energy in a larger supercell of 128 atoms", "program": "Our DFT code, after the semilocal runs in VASP 6.6.1, with our own scripts for the search, the relaxations and the size correction", "known_error": "As it's run here, against 16 measured levels of s and p elements on a site (13 in Si or Ge), this method was 0.10 eV off on average, or 10% of the gap (42% at worst), and mostly too high, where guessing mid-gap is 31% off. That passed our mark. It gave no value for 2 more. The tests of the method as it's run here weren't blind: the calculation, and our rules for which values count, were refined after results on those cases had been seen, though nothing was fitted to them."}, "values": {"host_band_gap_eV": 2.81, "stable_charges": [1, 0, -1, -3], "further_charges_may_be_stable": true, "transition_levels": [{"charges": "+1/0", "above_valence_band_eV": 1.64, "below_conduction_band_eV": 1.17}, {"charges": "0/-1", "above_valence_band_eV": 2.05, "below_conduction_band_eV": 0.75}, {"charges": "-1/-3", "above_valence_band_eV": 2.54, "below_conduction_band_eV": 0.27}], "capture_of_a_carrier": {"charge_before": 0, "captures": "hole", "zero_phonon_line_eV": 1.64, "relaxation_energy_eV": 0.4, "mean_phonon_energy_meV": 11, "huang_rhys_factor": 36.3, "classical_barrier_to_nonradiative_capture_eV": 0.96, "emission_peak_if_radiative_eV": 1.24, "emission_width_at_300_K_eV": 0.34}}}}, "agreement": "The functionals r²SCAN+rVV10, HSE06 and DD-RSH-CAM agree that this defect can turn positive (a donor level) or negative (an acceptor level), but not on its charges: in r²SCAN+rVV10 and HSE06 it is stable at a charge of +1, 0 and −1; in DD-RSH-CAM at +1, 0, −1 and −3. A level counts here however deep it is, and needn't dope the crystal. Further charges may be stable in DD-RSH-CAM. Of the levels that can be compared, (+1/0) differs most: r²SCAN+rVV10, HSE06 and DD-RSH-CAM put it 65%, 65% and 58% of the way up their gaps, and differ by 7% of the gap. These results aren't independent: the hybrids start from r²SCAN+rVV10's structures and spins, or from each other's, and try no other charge, and r²SCAN+rVV10 takes HSE06's band edges.", "formation_energy_from_the_elements_in_mid_gap": {"about": "The guest comes from its element at 0 K, and any atom that it replaces returns to its own, so no compound limits their chemical potentials. The Fermi level is in the middle of HSE06's gap, and each method has its own lowest charge there. The elements have r²SCAN's structures and magnetic orders in each method, but for weak moments and moves worth under 0.05 eV, and any change that r²SCAN found in a larger supercell is added in each. Unless it's noted otherwise, the r²SCAN and rev-vdW-DF2 values are VASP's, shifted by our DFT code's difference from it on single points in r²SCAN. The HSE06 value comes from the same code and supercells as its levels, with no dispersion forces. The rev-vdW-DF2 value comes from single points in VASP on r²SCAN's structures and spins, at each charge within 0.5 eV of the lowest in r²SCAN. HSE06's and rev-vdW-DF2's formation energies haven't been checked against measurements.", "r²SCAN+rVV10": {"program": "VASP, shifted towards our DFT code", "charge": 1, "energy_eV": 2.3}, "HSE06": {"program": "our DFT code", "charge": 1, "energy_eV": 2.61, "by_charge_with_fermi_level_at_valence_band_top_eV": {"+1": 1.45, "0": 2.96, "−1": 4.81}}, "rev-vdW-DF2": {"program": "VASP, shifted towards our DFT code", "charge": 1, "energy_eV": 2.2}, "agreement": {"on_the_sign": "they agree", "spread_eV": 0.41, "spread_as_percent_of_the_mean_size": 17}}, "explaining_quantities": {"about": "These are for the first supercell, and the charges that came out stable, except those whose energy is only an estimate. Each functional relaxes from the last one's structure, and stops once it's predicted to gain under 8 meV more (16 in r²SCAN, after its first step), so distances may be a few hundredths of an Å off its own minimum, or still the last one's. One k-point can split bonds that should be equal, by as much as 6% for a soft centre in a narrow gap, and so a splitting of that size doesn't show a real distortion. A guest's move off its site may be false too. Orbitals are Kohn–Sham ones at the supercell's one k-point, which misses the band edges, and count from that functional's own valence-band top with no correction for the cell's charge, so they aren't transition levels. The nearest atoms needn't all be bonded.", "host_band_edges_on_r²SCAN+rVV10's_structure_with_the_mean_potentials_aligned": {"r²SCAN+rVV10": {"valence_band_top_eV": 0.0, "conduction_band_bottom_eV": 1.84}, "HSE06": {"valence_band_top_eV": -0.28, "conduction_band_bottom_eV": 2.05}}, "host_static_permittivity_in_r²SCAN_principal_values": [10.3, 10.3, 10.3], "r²SCAN+rVV10": {"moments_and_shares": "within VASP's atomic spheres", "nearest_atoms_of_the_replaced_atom_Å": {"Te": [2.63, 2.63, 2.64, 2.64]}, "by_charge": {"+1": {"no_atom_moved_in_this_functional": true, "nearest_atoms_Å": {"Te": [2.95, 2.95, 2.98, 2.98]}, "guest_off_its_site_Å": 0.15, "largest_move_of_a_host_atom_Å": 0.42, "the_cell's_moment_μB": 0, "highest_filled_orbital": {"eV": -0.1, "percent_on_the_guest": 12}, "lowest_empty_orbital": {"eV": 1.92, "percent_on_the_guest": 49}}, "0": {"no_atom_moved_in_this_functional": true, "nearest_atoms_Å": {"Te": [2.93, 2.95, 2.95, 3.39], "Zn": [3.55, 3.55]}, "guest_off_its_site_Å": 1.07, "largest_move_of_a_host_atom_Å": 0.55, "the_cell's_moment_μB": 1, "moment_on_the_guest_μB": 0.45, "highest_filled_orbital": {"eV": 1.02, "percent_on_the_guest": 53}, "lowest_empty_orbital": {"eV": 1.82, "percent_on_the_guest": 55}}, "-1": {"nearest_atoms_Å": {"Zn": [2.7], "Te": [2.95, 2.97, 2.98]}, "guest_off_its_site_Å": 1.05, "largest_move_of_a_host_atom_Å": 1.0, "the_cell's_moment_μB": 0, "highest_filled_orbital": {"eV": 0.92, "percent_on_the_guest": 40}, "lowest_empty_orbital": {"eV": 2.03, "percent_on_the_guest": 44}}}}, "HSE06": {"moments_and_shares": "Hirshfeld's and Voronoi's, in our DFT code", "nearest_atoms_of_the_replaced_atom_Å": {"Te": [2.63, 2.63, 2.64, 2.64]}, "by_charge": {"+1": {"nearest_atoms_Å": {"Te": [2.94, 2.94, 2.97, 2.97]}, "guest_off_its_site_Å": 0.16, "largest_move_of_a_host_atom_Å": 0.41, "the_cell's_moment_μB": 0, "highest_filled_orbital": {"eV": 0.0, "percent_on_the_guest": 10}, "lowest_empty_orbital": {"eV": 2.38, "percent_on_the_guest": 38}}, "0": {"nearest_atoms_Å": {"Te": [2.91, 2.94, 2.94, 3.39], "Zn": [3.57, 3.57]}, "guest_off_its_site_Å": 1.06, "largest_move_of_a_host_atom_Å": 0.54, "the_cell's_moment_μB": 1, "moment_on_the_guest_μB": 0.53, "highest_filled_orbital": {"eV": 1.1, "percent_on_the_guest": 42}, "lowest_empty_orbital": {"eV": 2.23, "percent_on_the_guest": 44}}, "-1": {"nearest_atoms_Å": {"Zn": [2.71], "Te": [2.94, 2.96, 2.98]}, "guest_off_its_site_Å": 1.05, "largest_move_of_a_host_atom_Å": 1.01, "the_cell's_moment_μB": 0, "highest_filled_orbital": {"eV": 1.01, "percent_on_the_guest": 30}, "lowest_empty_orbital": {"eV": 2.56, "percent_on_the_guest": 34}}}}, "DD-RSH-CAM": {"moments_and_shares": "Hirshfeld's and Voronoi's, in our DFT code", "nearest_atoms_of_the_replaced_atom_Å": {"Te": [2.63, 2.63, 2.64, 2.64]}, "by_charge": {"+1": {"nearest_atoms_Å": {"Te": [2.93, 2.94, 2.97, 2.97]}, "guest_off_its_site_Å": 0.17, "largest_move_of_a_host_atom_Å": 0.42, "the_cell's_moment_μB": 0, "highest_filled_orbital": {"eV": 0.07, "percent_on_the_guest": 10}, "lowest_empty_orbital": {"eV": 2.66, "percent_on_the_guest": 38}}, "0": {"nearest_atoms_Å": {"Te": [2.91, 2.94, 2.94, 3.34], "Zn": [3.55, 3.55]}, "guest_off_its_site_Å": 1.1, "largest_move_of_a_host_atom_Å": 0.54, "the_cell's_moment_μB": 1, "moment_on_the_guest_μB": 0.52, "highest_filled_orbital": {"eV": 1.22, "percent_on_the_guest": 42}, "lowest_empty_orbital": {"eV": 2.51, "percent_on_the_guest": 43}}, "-1": {"nearest_atoms_Å": {"Zn": [2.73], "Te": [2.94, 2.96, 2.99, 3.41]}, "guest_off_its_site_Å": 1.08, "largest_move_of_a_host_atom_Å": 1.03, "the_cell's_moment_μB": 0, "highest_filled_orbital": {"eV": 1.13, "percent_on_the_guest": 32}, "lowest_empty_orbital": {"eV": 2.83, "percent_on_the_guest": 35}}, "-3": {"nearest_atoms_Å": {"Zn": [2.67, 2.67, 2.74], "Te": [3.17, 3.19]}, "guest_off_its_site_Å": 1.8, "largest_move_of_a_host_atom_Å": 2.27, "the_cell's_moment_μB": 0, "highest_filled_orbital": {"eV": 0.91, "percent_on_the_guest": 17}, "lowest_empty_orbital": {"eV": 3.46, "percent_on_the_guest": 2}}}}}, "structure": {"host": {"relaxed_in": "r²SCAN+rVV10", "relaxed_by": "our DFT code", "cell": {"a": 6.081}, "sites": [["Zn", "4a", 0, 0, 0], ["Te", "4c", 0.25, 0.25, 0.25]], "starting_structure": "a measured one from the Crystallography Open Database"}, "defect_in_r²SCAN+rVV10": {"supercell_vectors_Å": [[9.122, 0.0, -9.122], [0.0, 9.122, -9.122], [9.122, 9.122, 0.0]], "the_16_nearest_atoms_from_the_guest_by_charge_Å": {"+1": [["Te", 1.68, 1.75, 1.67], ["Te", -1.61, 1.86, -1.63], ["Te", -1.72, -1.58, 1.85], ["Te", 1.86, -1.58, -1.7], ["Zn", 0.06, -2.97, -3.04], ["Zn", -3.04, -2.97, 0.05], ["Zn", -3.01, 0.09, -3.02], ["Zn", 0.09, -2.97, 3.16], ["Zn", 3.17, -2.98, 0.09], ["Zn", 3.13, 0.06, 3.12], ["Zn", -3.03, 3.23, 0.12], ["Zn", 3.2, 0.2, -3.07], ["Zn", -3.07, 0.19, 3.2], ["Zn", 0.14, 3.23, -3.06], ["Zn", -0.01, 3.19, 3.13], ["Zn", 3.13, 3.19, -0.02]], "0": [["Te", -1.13, 2.45, -1.14], ["Te", -1.29, -1.02, 2.45], ["Te", 2.45, -1.02, -1.29], ["Te", 1.9, 2.08, 1.89], ["Zn", 0.6, -2.36, -2.58], ["Zn", -2.58, -2.37, 0.59], ["Zn", -2.54, 0.74, -2.55], ["Te", -0.93, -3.77, -0.94], ["Te", -4.0, -0.79, -0.95], ["Te", -0.94, -0.78, -4.0], ["Zn", 0.58, -2.36, 3.68], ["Zn", 3.7, -2.36, 0.57], ["Zn", -2.57, 0.84, 3.73], ["Zn", -2.51, 3.82, 0.63], ["Zn", 0.64, 3.82, -2.52], ["Zn", 3.74, 0.84, -2.58]], "-1": [["Zn", 2.11, -1.65, 0.36], ["Te", -2.23, -0.77, 1.77], ["Te", 1.66, -0.97, -2.26], ["Te", 1.09, 2.38, 1.41], ["Te", -1.95, 2.45, -1.44], ["Zn", -0.54, -2.22, 3.13], ["Zn", -0.42, -2.12, -3.27], ["Zn", 2.63, 0.96, 3.02], ["Te", 0.98, -3.69, 1.56], ["Zn", -3.57, -2.13, -0.02], ["Te", -1.92, -3.53, -1.56], ["Zn", 2.67, 1.11, -3.34], ["Te", 4.17, -0.56, 1.51], ["Te", 1.04, -0.6, 4.49], ["Zn", -3.45, 1.03, -2.99], ["Zn", 2.54, 3.95, -0.14]]}}}, "notes": {"on all the methods": ["Charges from +3 to −3 were calculated, in a supercell of 54 atoms whose images lie 12.9 Å apart. There, at one mean-value k-point, away from Γ, VASP relaxed 104 defect structures with PBEsol, and then, with r²SCAN+rVV10, the best at each charge that the defect held. A relaxation stops, often at its first step in the second functional, once it is predicted to gain under 4 meV more in the first or 8 meV in the second (16 after its first step), and that gain is counted. One that runs out of steps may have up to 50 meV left. The size correction (after Kumagai and Oba) uses a static permittivity of 10.3. Of the structures in PBEsol, 60 began from random distortions, at charges of +1, 0, −1, −2 and −3. Where PBEsol left other forms near the best there, the lowest few were relaxed in r²SCAN+rVV10 too. Last, eight in PBEsol began from the best structure of a nearby charge. That stage, with its finds carried to nearby charges, lowered the first supercell's own state by 0.28 eV at −3. Since the first supercell's size can decide between close structures, three more of them, at charges of 0 and −3, were relaxed in r²SCAN+rVV10 in a larger one too. No clearly lower state came of that.", "Only the nearest neighbours are listed, so longer bonds may be left out.", "Every value leaves out spin–orbit coupling, which in r²SCAN+rVV10 narrows the host's gap by 0.27 eV (15%).", "The host was relaxed with its symmetry kept. On a coarser k-mesh that both codes took, VASP's gap with the supercell's PAW files differs from our DFT code's in HSE06 by −0.140 eV (−6.0%), and in DD-RSH-CAM by −0.109 eV (−3.9%). The conduction-band bottom is set by our DFT code's gap, so depths below it from VASP's cells would change by as much against VASP's own.", "DD-RSH-CAM's share of exact exchange comes from the electronic permittivity in r²SCAN, and wasn't made self-consistent. Fitted to the screening in the random-phase approximation on r²SCAN's bands, its inverse range is 1.19 Å⁻¹.", "The search can still miss a lower structure. In 91 settled defects of a random sample, twelve further random starting structures at each charge that they held lowered the least energy at some Fermi level by over 0.1 eV in 11, in r²SCAN's first supercell. The median of those falls was 0.4 eV (17% of the gap), and the largest 1.9 eV. Counting unstable charges too, 27 of 424 states fell by over 0.1 eV. This record's values include no such further random structures.", "At a charge of −3, the stage with random starts replaced the search's earlier state, for a gain of under 0.5 eV. That earlier state may not have gone on to any larger supercell or hybrid, where it could be the lower. ", "To scale any error here, 0.1 eV is 4.3% of this crystal's gap in HSE06. The tests and other runs of ours that the methods' notes cite mostly used earlier builds of the programs."], "on r²SCAN+rVV10": ["Aligned by the mean electrostatic potential, HSE06's valence-band top lies 0.28 eV below r²SCAN+rVV10's, and its conduction-band bottom 0.21 eV above r²SCAN+rVV10's, whose gap is 1.84 eV with the supercell's settings. Unless it is said below, a deep level stays put while those edges move, so its depth changes by that edge's shift.", "With r²SCAN+rVV10, VASP also relaxed the states that are stable or nearly so in a larger supercell, of 128 atoms whose images lie 17.2 Å apart, and corrected them likewise. That changed their energies by −0.03 eV at +1, +0.02 eV at 0, −0.02 eV at −1, +0.20 eV at −2 and +0.32 eV at −3. The results include those changes, while the structures and the relaxation that follows a capture are the first cell's. Any other charge takes the change of the nearest one that was repeated. Counting from the valence-band top, the first cell alone gave (+1/0) at 1.46 eV; (0/−1) at 1.88 eV; (−1/−2) at 2.19 eV; (−2/−3) at 2.22 eV.", "At a charge of +1, it has 4 Te at 2.95 to 2.98 Å, where Zn had 4 Te at 2.63 Å. At a charge of 0, with one unpaired electron and 67% of the atoms' spin on one Bi, it has 4 Te at 2.93 to 3.39 Å and 2 Zn at 3.55 Å, where Zn had 4 Te at 2.63 Å, and lies 1.1 Å off the site. At a charge of −1, it has 1 Zn at 2.70 Å and 3 Te at 2.95 to 2.98 Å, where Zn had 4 Te at 2.63 Å (of which 1 Te is now 3.45 Å away), and lies 1.1 Å off the site, and one Te atom has moved 1.0 Å away from the defect's site.", "At a charge of −3 it or the atoms near it can rearrange, but the best such structure that was found misses being stable by 0.10 eV where it comes nearest: it has 3 Zn at 2.67 to 2.74 Å and 2 Te at 3.17 to 3.23 Å, where Zn had 4 Te at 2.63 Å (of which 2 Te are now 3.60 Å away), and lies 1.8 Å off the site, and one Te atom has moved 2.3 Å away from the defect's site, and two Te have formed a bond of 2.99 Å.", "At a charge of 0 the defect can capture a hole from the valence-band top, which frees 1.50 eV. The atoms then move, by 14.7 amu^½ Å in mass-weighted distance, and give 0.47 eV to phonons, so the emission peaks at 1.04 eV. Of that relaxation, 0.05 eV is the correction for the cell's size, mostly for the ions' polarisation beyond it. The motion and its forces are only those within the cell. By the forces that set off that motion, the phonons' mean energy is 9 meV, and so the Huang–Rhys factor is 52. That makes the band 0.15 eV wide at half its height in the cold, and 0.37 eV at 300 K. The two states' parabolas cross 0.58 eV up, which is the classical barrier to capture without light. Any error in HSE06's gap passes into these energies. Stiff modes rule the phonons' mean energy, so the Huang–Rhys factor is a lower bound. In our tests of an earlier version of this method in GaN, emission peaks were 0.15 to 0.9 eV too low, or 4 to 26% of its gap.", "At a charge of −3 at least one starting structure didn't settle, or moved atoms too far out for this cell, and is left out. Spin–orbit coupling is left out, and could move a level in the 6p shell of Bi by half an eV or more, though hardly one in its 6s shell.", "The chemical potentials rest on energies at 0 K in r²SCAN+rVV10, by our DFT code, of the elements, the host and any competing phases, each relaxed within its symmetry and searched for lower magnetic states in small cells. Those phases were picked from lists of known and predicted crystals by earlier calculations and learned potentials' estimates, so one may have been missed. Unmeasured cells that seem to be only the host with a little of the guest weren't counted.", "The potentials depend on a compound of which our lists have no measured structure. If it isn't really so stable, the defect would usually cost less."], "on HSE06": ["Our DFT code then relaxed the perfect cell and six of the defect's structures in HSE06, on the same lattice but without dispersion forces. The perfect cell's atoms hardly moved. The valence-band top is the perfect cell's highest level, moved by HSE06's step from its k-point to the true top, and the gap of 2.3 eV is HSE06's by our DFT code.", "At each structure's end our DFT code searched for a lower electronic state, with the net spin free. The atoms were held in that search, so it can miss a state that is lower only once they have moved. For the states that count it found none more than 0.03 eV lower.", "With r²SCAN+rVV10, VASP also relaxed the states that are stable or nearly so in a larger supercell, of 128 atoms whose images lie 17.2 Å apart, and corrected them likewise. That changed their energies by −0.03 eV at +1, +0.02 eV at 0, −0.02 eV at −1, +0.20 eV at −2 and +0.32 eV at −3. HSE06 wasn't run in that cell, and its energies at those charges are given the same changes. Any other charge takes the change of the nearest one that was repeated.", "As the Fermi level rises through the gap, the defect's charge goes from +1 to 0, then −1. (+1/0) lies 1.51 eV above the valence-band top and 0.81 eV below the conduction-band bottom. (0/−1) lies 1.85 eV above the valence-band top and 0.47 eV below the conduction-band bottom.", "Counting from the valence-band top, the study from r²SCAN+rVV10's energies, in the same gap, has (+1/0) at 1.50 eV; (0/−1) at 1.84 eV.", "At a charge of +1, it has 4 Te at 2.94 to 2.97 Å, where Zn had 4 Te at 2.63 Å. At a charge of 0, with one unpaired electron and 53% of the atoms' spin on one Bi, it has 4 Te at 2.91 to 3.39 Å, where Zn had 4 Te at 2.63 Å, and lies 1.1 Å off the site. At a charge of −1, it has 1 Zn at 2.71 Å and 3 Te at 2.94 to 2.98 Å, where Zn had 4 Te at 2.63 Å (of which 1 Te is now 3.43 Å away), and lies 1.0 Å off the site, and one Te atom has moved 1.0 Å away from the defect's site.", "At a charge of −3 it can rearrange, but the best such structure that was found misses being stable by 0.13 eV where it comes nearest: it has 3 Zn at 2.66 to 2.74 Å and 2 Te at 3.16 to 3.22 Å, where Zn had 4 Te at 2.63 Å (of which 2 Te are now 3.58 Å away), and lies 1.8 Å off the site, and one Te atom has moved 2.3 Å away from the defect's site, and two Te have formed a bond of 2.99 Å.", "The defect's own relaxation in HSE06 gained 0.01 eV at +1, 0.01 eV at 0, 0.01 eV at −1, 0.01 eV at −2 and 0.02 eV at −3.", "At a charge of 0 the defect can capture a hole from the valence-band top, which frees 1.51 eV. The atoms then move, by 14.3 amu^½ Å in mass-weighted distance, and give 0.49 eV to phonons, so the emission peaks at 1.03 eV. Of that relaxation, 0.05 eV is the correction for the cell's size, mostly for the ions' polarisation beyond it. The motion and its forces are only those within the cell. By the forces that set off that motion, the phonons' mean energy is 10 meV, and so the Huang–Rhys factor is 50. That makes the band 0.16 eV wide at half its height in the cold, and 0.38 eV at 300 K. The two states' parabolas cross 0.54 eV up, which is the classical barrier to capture without light. Any error in HSE06's gap passes into these energies. Stiff modes rule the phonons' mean energy, so the Huang–Rhys factor is a lower bound. This hybrid's light, as it's calculated here, wasn't checked against measurement.", "At a charge of −3 at least one starting structure didn't settle, or moved atoms too far out for this cell, and is left out. Spin–orbit coupling is left out, and could move a level in the 6p shell of Bi by half an eV or more, though hardly one in its 6s shell."], "on DD-RSH-CAM": ["Our DFT code then relaxed the perfect cell and six of the defect's structures in DD-RSH-CAM, on the same lattice but without dispersion forces. The perfect cell's atoms hardly moved. The valence-band top is the perfect cell's highest level, moved by DD-RSH-CAM's step from its k-point to the true top, and the gap of 2.8 eV is DD-RSH-CAM's by our DFT code. DD-RSH-CAM's share of exact exchange falls from 100% at short range to 13% at long range, which is the inverse of the crystal's electronic permittivity, and is half way between at 0.4 Å.", "At each structure's end our DFT code searched for a lower electronic state, with the net spin free. The atoms were held in that search, so it can miss a state that is lower only once they have moved. For the states that count it found none more than 0.03 eV lower.", "With r²SCAN+rVV10, VASP also relaxed the states that are stable or nearly so in a larger supercell, of 128 atoms whose images lie 17.2 Å apart, and corrected them likewise. That changed their energies by −0.03 eV at +1, +0.02 eV at 0, −0.02 eV at −1, +0.20 eV at −2 and +0.32 eV at −3. DD-RSH-CAM wasn't run in that cell, and its energies at those charges are given the same changes. Any other charge takes the change of the nearest one that was repeated.", "As the Fermi level rises through the gap, the defect's charge goes from +1 to 0, then −1, then −3. (+1/0) lies 1.64 eV above the valence-band top and 1.17 eV below the conduction-band bottom. (0/−1) lies 2.05 eV above the valence-band top and 0.75 eV below the conduction-band bottom. (−1/−3) lies 2.54 eV above the valence-band top and 0.27 eV below the conduction-band bottom. It takes more than one electron at once, but there the charge −2 lies 0.03 eV higher, so near that a negative U isn't shown.", "Counting from the valence-band top, the study from r²SCAN+rVV10's energies, in HSE06's gap of 2.3 eV, has (+1/0) at 1.50 eV; (0/−1) at 1.84 eV. That puts (+1/0) 0.82 eV and (0/−1) 0.48 eV below HSE06's conduction-band bottom.", "At a charge of +1, it has 4 Te at 2.93 to 2.97 Å, where Zn had 4 Te at 2.63 Å. At a charge of 0, with one unpaired electron and 51% of the atoms' spin on one Bi, it has 4 Te at 2.91 to 3.34 Å and 2 Zn at 3.55 Å, where Zn had 4 Te at 2.63 Å, and lies 1.1 Å off the site. At a charge of −1, it has 1 Zn at 2.73 Å and 3 Te at 2.94 to 2.99 Å, where Zn had 4 Te at 2.63 Å (of which 1 Te is now 3.41 Å away), and lies 1.1 Å off the site, and one Te atom has moved 1.0 Å away from the defect's site. At a charge of −3, it has 3 Zn at 2.67 to 2.74 Å and 2 Te at 3.18 Å, where Zn had 4 Te at 2.63 Å (of which 2 Te are now 3.55 Å away), and lies 1.8 Å off the site, and one Te atom has moved 2.3 Å away from the defect's site, and two Te have formed a bond of 3.00 Å.", "The defect's own relaxation in DD-RSH-CAM gained 0.02 eV at +1, 0.02 eV at 0, 0.05 eV at −1, 0.06 eV at −2 and 0.05 eV at −3.", "At a charge of 0 the defect can capture a hole from the valence-band top, which frees 1.64 eV. The atoms then move, by 15.1 amu^½ Å in mass-weighted distance, and give 0.40 eV to phonons, so the emission peaks at 1.24 eV. Of that relaxation, 0.05 eV is the correction for the cell's size, mostly for the ions' polarisation beyond it. The motion and its forces are only those within the cell. By the forces that set off that motion, the phonons' mean energy is 11 meV, and so the Huang–Rhys factor is 36. That makes the band 0.16 eV wide at half its height in the cold, and 0.34 eV at 300 K. The two states' parabolas cross 0.96 eV up, which is the classical barrier to capture without light. Any error in DD-RSH-CAM's gap passes into these energies. Stiff modes rule the phonons' mean energy, so the Huang–Rhys factor is a lower bound. This hybrid's light, as it's calculated here, wasn't checked against measurement.", "At a charge of −3 at least one starting structure didn't settle, or moved atoms too far out for this cell, and is left out. Spin–orbit coupling is left out, and could move a level in the 6p shell of Bi by half an eV or more, though hardly one in its 6s shell. That near the conduction-band bottom, and at so high a charge, (−1/−3) may not lie in the gap at all, given the error of the correction for the cell's size."]}, "run_times": ["HSE06 single point, with a search for lower states, in our DFT code, 2 runs (54 atoms): 65 to 269 s each on 8 vCPUs (AMD EPYC).", "HSE06 relaxation, with a search for lower states, in our DFT code, 7 runs (54 atoms): 138 to 763 s each on 8 vCPUs (AMD EPYC, Intel Xeon).", "HSE06 band edges of the host in our DFT code (2 atoms): 6 s on 16 vCPUs (AMD EPYC).", "DD-RSH-CAM single point, with a search for lower states, in our DFT code, 2 runs (54 atoms): 137 to 371 s each on 8 vCPUs (AMD EPYC).", "DD-RSH-CAM relaxation, with a search for lower states, in our DFT code, 7 runs (54 atoms): 108 to 1,283 s each on 8 vCPUs (AMD EPYC, Intel Xeon).", "DD-RSH-CAM band edges of the host in our DFT code (2 atoms): 7 s on 16 vCPUs (AMD EPYC).", "HSE06 single point of a reference in our DFT code, 2 runs (2 atoms): 15 to 16 s each on 8 vCPUs (AMD EPYC).", "r²SCAN+rVV10 single point, with a search for lower states, in our DFT code, 4 runs (54 atoms): 55 to 70 s each on 8 vCPUs (AMD EPYC).", "r²SCAN+rVV10 single point of a reference in our DFT code, 2 runs (2 atoms): 6 to 13 s each on 8 vCPUs (AMD EPYC, Intel Xeon).", "G₀W₀ of the host in our DFT code (2 atoms): 7 s on 16 vCPUs (AMD EPYC).", "G₀W₀ of a doped supercell in our DFT code, 2 runs (54 atoms): 81 to 83 s each on 16 vCPUs (AMD EPYC)."]}